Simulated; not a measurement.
{"formula": "ScRhZn11", "space_group": "C2/m", "property": "relaxed structure and formation energy", "method": {"name": "r²SCAN", "program": "dft", "known_error": "On alloys and other crystals with few anions or none in our tests, it missed measured formation enthalpies by 0.05 eV per atom and volumes by 1.5% on average. Its competing phases and elements may have used any of our builds. Put on one zero, their energies agreed within 0.13 meV per atom in nine of ten, but about one magnetic run in fifty ended in another state."}, "notes": ["A learned potential took the relaxation's first steps, and DFT finished it. No distortion of lower symmetry was looked for, except any that an order of spins or orbitals brings, so the crystal may be unstable against one.", "The hull is built from a list of measured and predicted phases of these elements, in the same method. Most of those were relaxed by a learned potential and then loosely by DFT, which in a few left the potential's cell as it was.", "In our tests the cohesive energies of 22 transition metals missed by 0.4 eV per atom on average, and a compound carries its elements' errors in proportion.", "The states at the Fermi level are averaged over about 0.1 eV.", "A label such as Zn1 counts that element's sites, in the structure's order.", "The formation energy is relative to hcp Sc (ferromagnetic in r²SCAN, unlike the real metal; the moments lower that metal by about 40 meV per Sc atom), fcc Rh and hcp Zn.", "Our list of phases has no other structure of this formula, so none was compared."], "structure": {"cell": {"a": 5.055, "b": 12.381, "c": 6.588, "beta": 111.48}, "sites": [["Sc", "2a", 0, 0, 0], ["Rh", "2c", 0, 0, 0.5], ["Zn", "2d", 0, 0.5, 0.5], ["Zn", "4e", 0.25, 0.25, 0], ["Zn", "8j", 0.1063, 0.3932, 0.2121], ["Zn", "8j", 0.1596, 0.1733, 0.3519]], "relaxed_in": "r²SCAN", "before_relaxation": {"source": "a calculated one from the Alexandria database", "space_group": "C2/m", "cell": {"a": 5.165, "b": 12.591, "c": 6.607, "beta": 111.29}, "sites": [["Sc", "2a", 0, 0, 0], ["Rh", "2c", 0, 0, 0.5], ["Zn", "2d", 0, 0.5, 0.5], ["Zn", "4e", 0.25, 0.25, 0], ["Zn", "8j", 0.1069, 0.3935, 0.2113], ["Zn", "8j", 0.1597, 0.1723, 0.3508]]}}, "values": {"formation_energy_eV_per_atom": -0.243, "energy_above_hull_meV_per_atom": 43, "cohesive_energy_eV_per_atom": 2.22, "band_gap_eV": 0.0, "states_at_fermi_level_per_eV_per_atom": 0.34, "unenhanced_sommerfeld_coefficient_mJ_per_K2_per_mol_of_atoms": 0.79, "density_g_per_cm3": 7.5, "volume_Å3_per_atom": 14.76, "magnetic_order": "none", "dimensions_of_bonding": 3, "is_polar": false, "nearest_neighbours_Å": {"Zn–Zn": 2.52, "Rh–Zn": 2.53, "Sc–Zn": 3.04}, "neighbours": {"Sc": "18 Zn at 3.04 to 3.34 Å and 2 Rh at 3.29 Å", "Rh": "10 Zn (2 at 2.53, 4 at 2.56 and 4 at 2.60 Å) and 2 Sc at 3.29 Å [icosahedron]", "Zn1": "8 Zn (4 at 2.53 and 4 at 2.70 Å), 2 Rh at 2.53 Å and 2 Sc at 3.34 Å [icosahedron]", "Zn2": "10 Zn at 2.52 to 2.69 Å and 2 Sc at 3.34 Å [icosahedron]", "Zn3": "9 Zn at 2.52 to 2.86 Å, 1 Rh at 2.56 Å and 2 Sc at 3.11 and 3.16 Å [distorted icosahedron]", "Zn4": "1 Rh at 2.60 Å, 11 Zn at 2.64 to 3.16 Å and 1 Sc at 3.04 Å"}, "lowest_mixture_of_other_formulas": [{"formula": "ScRh2Zn20", "space_group": "Fd-3m", "share_of_atoms": 0.604, "formation_energy_eV_per_atom": -0.257, "structure_is_by_analogy": true}, {"formula": "Sc2Zn17", "space_group": "R-3m", "share_of_atoms": 0.249, "formation_energy_eV_per_atom": -0.212, "structure_is_by_analogy": true}, {"formula": "ScRhZn4", "space_group": "F-43m", "share_of_atoms": 0.146, "formation_energy_eV_per_atom": -0.537, "structure_is_from": "Alexandria"}], "energy_above_that_mixture_meV_per_atom": 43}, "notes_on_the_results": {"notes": ["No lower state came from starting with parallel or opposed spins."]}, "run_times": {"relaxation_and_ground_state": ["The learned potential PET-MAD, first guess at the structure, which DFT may not use (13 atoms): 10 s on 4 vCPUs (Intel Xeon).", "r²SCAN single point, 2 runs (13 atoms): 10 s (192 k-points, light settings) and 15 s (48 k-points, spin-polarised) on 4 vCPUs (AMD EPYC).", "r²SCAN single point, 8 runs: from 8 s (13 atoms, 192 k-points, spin-polarised, light settings) to 42 s (26 atoms, 96 k-points, spin-polarised, light settings) on 16 vCPUs, summing to 3.2 min.", "r²SCAN relaxation, 2 runs (13 atoms): 14 s (450 k-points, 4 steps) and 15 s (240 k-points, 5 steps) on 16 vCPUs.", "r²SCAN single point with band energies (13 atoms, 240 k-points, bands at 338 k-points): 27 s on 16 vCPUs (Intel Xeon).", "Together these used 68 vCPU-minutes."]}}